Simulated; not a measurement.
{"formula": "GeBrCl", "space_group": "P-1", "property": "relaxed structure and formation energy", "method": {"name": "r²SCAN+rVV10", "program": "dft", "known_error": "On crystals of molecules or chains in our tests, it missed measured formation enthalpies by 0.07 eV per atom and volumes by 3% on average. Its competing phases and elements may have used any of our builds. Put on one zero, their energies agreed within 0.13 meV per atom in nine of ten, but about one magnetic run in fifty ended in another state."}, "notes": ["The hull is built from a list of measured and predicted phases of these elements, in the same method. Most of those were relaxed by a learned potential and then loosely by DFT, which in a few left the potential's cell as it was.", "The cohesive energy is relative to free atoms, and not to free molecules.", "In a crystal of molecules, the gap in r²SCAN+rVV10 was typically 35 to 45% narrower than by G₀W₀ in our tests."], "caution": "Some of these results are doubtful; see the notes after them.", "values": {"formation_energy_eV_per_atom": -0.738, "energy_above_hull_meV_per_atom": 25, "cohesive_energy_eV_per_atom": 3.02, "band_gap_eV": 2.8, "gap_is_direct": false, "least_direct_gap_eV": 3.03, "density_g_per_cm3": 3.67, "volume_Å3_per_atom": 28.35, "magnetic_order": "none", "dimensions_of_bonding": 0, "is_polar": false, "nearest_neighbours_Å": {"Ge–Cl": 2.3, "Ge–Br": 2.58}, "neighbours": {"Ge": "2 Cl at 2.30 and 3.04 Å and 2 Br at 2.58 and 2.64 Å [GeClBr₂ trigonal pyramid; 1 more Cl at 3.32 Å]", "Br": "2 Ge at 2.58 and 2.64 Å (93° apart)", "Cl": "2 Ge at 2.30 and 3.04 Å (96° apart)"}, "shortest_distances_of_other_pairs_Å": {"Ge–Ge": 3.36}, "lowest_mixture_of_other_formulas": [{"formula": "GeBr2", "space_group": "P2_1/c", "share_of_atoms": 0.5, "formation_energy_eV_per_atom": -0.563, "structure_is_from": "the Materials Project"}, {"formula": "GeCl4", "space_group": "P2_1/c", "share_of_atoms": 0.417, "formation_energy_eV_per_atom": -1.155, "structure_is_from": "the Materials Project"}, {"formula": "Ge", "share_of_atoms": 0.083}], "energy_above_that_mixture_meV_per_atom": 25}, "structure": {"cell": {"a": 4.365, "b": 6.739, "c": 6.396, "alpha": 76.73, "beta": 70.66, "gamma": 76.26}, "sites": [["Ge", "2i", 0.2363, 0.2262, 0.488], ["Br", "2i", 0.3116, 0.6002, 0.2607], ["Cl", "2i", -0.0393, 0.8447, 0.7741]], "relaxed_in": "r²SCAN+rVV10", "before_relaxation": {"source": "a calculated one, made by putting other elements into a structure from the Materials Project or the Crystallography Open Database and relaxing it with the learned potential PET-OMat", "space_group": "P-1", "cell": {"a": 4.617, "b": 6.835, "c": 7.23, "alpha": 81.96, "beta": 73.04, "gamma": 87.25}, "sites": [["Ge", "2i", 0.1888, 0.2457, 0.4926], ["Br", "2i", 0.2823, 0.6139, 0.2699], ["Cl", "2i", 0.0594, 0.8677, 0.7157]]}}, "notes_on_the_results": {"notes": ["DFT reaches this structure both by itself and after a learned potential has taken the relaxation's first steps. No distortion of lower symmetry was looked for, except any that an order of spins or orbitals brings, so the crystal may be unstable against one.", "The crystal's relaxation moved far from the starting structure.", "Through its 2 Br and 2 Cl, Ge shares edges with 2 Ge.", "The strongest bonds, judged by their lengths, form separate Ge₂Br₂Cl₂ groups, and the shortest contact between those is Ge–Cl at 3.04 Å.", "The formation energy is relative to diamond Ge, solid Br₂ and Cl₂ molecules.", "Another structure of this formula, one from our own calculations in space group Pnma, whose strongest bonds, judged by their lengths, form chains, lies 23 meV per atom below the crystal. That structure has a formation energy of −0.761 eV per atom and 26.7 Å³ per atom, and is listed with 12 atoms in its primitive cell. On its own mesh of k-points, that structure's gap is 3.1 eV in r²SCAN+rVV10.", "No moments survive from a start with parallel spins.", "The band gap is indirect, from a point near k = (0.19, 0.19, 0) to a point near k = (0.04, −0.4, 0.4). The least direct gap lies at a point near k = (0.02, 0.04, −0.26). Here k is in the reciprocal axes of the conventional cell."]}, "run_times": {"relaxation_and_ground_state": ["r²SCAN+rVV10 single point, 2 runs (6 atoms, spin-polarised): 13 s (45 k-points) and 15 s (60 k-points) on 4 vCPUs (Intel Xeon).", "r²SCAN+rVV10 relaxation, 4 runs (6 atoms): from 6 s (60 k-points, 2 steps) to 26 s (40 k-points, 8 steps) on 16 vCPUs (Intel Xeon), summing to 56 s.", "r²SCAN+rVV10 relaxation (6 atoms, 45 k-points, 7 steps): 11 s on 4 vCPUs (Intel Xeon).", "r²SCAN+rVV10 single point with band energies (6 atoms, 60 k-points, bands at 218 k-points): 8 s on 16 vCPUs (Intel Xeon).", "r²SCAN+rVV10 single point with band energies, 2 runs (6 atoms, 60 k-points): 8 s (bands at 30 k-points) and 11 s (bands at 82 k-points) on 4 vCPUs (Intel Xeon).", "Together these used 21 vCPU-minutes."]}}